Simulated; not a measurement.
{"subject": "A step of wet etching: the Si–Si bond of Si(SiH₃)F₂–SiH₃, attacked in water by HO₂⁻, as an oxidant, with 4 further water molecules", "context": "The cluster is a free molecule that stands for one site of silicon, with no lattice to hold it. The etchant is met in the SC-1 clean. Clusters and etchants are crossed systematically, so this needn't be a workable etch, and one step's rate isn't a film's etch rate.", "cluster_smiles": "F[Si:1](F)([SiH3])[SiH3:2]", "etchant_smiles": "[O-:3][OH:4]", "numbered_atoms": "1 is the centre, 2 leaves it, and 3 or an atom like it attacks, and parts from 4. Protons on N, O, S and halogens are free to move, so the names are of the starting forms.", "total_charge": -1, "method": {"search": "A learned potential (OrbMol-v2), with a correction for the solvent that we fitted to DFT, searched at random for the complexes, intermediates and saddles, with protons passing directly or by way of the other molecules. It kept only paths on which the named etchant breaks the named bond, though a water may bind the centre too, and which leave the cluster's other bonds whole. So an attack by another of the molecules, on another bond or on a capping group may be faster. Most of that search ran on a quicker network that we taught to copy the potential, which then refined the lowest. All structures are closed shells, so no path by way of radicals, or of the solid's own electrons and holes, was searched.", "structures_and_vibrations": "B3LYP-D4 in PySCF, in a C-PCM continuum of water with SMD's radii (but at least 2 Å for metals), then converged the lowest candidates, followed each saddle downhill to both its ends by relaxations in short steps, and gave the vibrations, by differences of its forces. Its basis is def2-SVP on H to F, and def2-TZVP on heavier atoms without the main groups' f functions, with diffuse functions on N, chalcogens and halogens. Every structure, vibration and energy here is from DFT or beyond. ", "energies": "Final energies are single points by PySCF, in the def2-TZVPD basis with density fitting, in SMD's continuum of water at 25 °C, with SMD18's radii for Br and I and at least 2 Å for each metal. Elements past Kr have def2's scalar-relativistic core potentials, and there is no other relativity, no spin–orbit coupling and no counterpoise correction. The second continuum is C-PCM, with 1.2 times the van der Waals radii (1.32 Å for H, and at least 2.4 Å for metals) and no surface tensions. The values in a vacuum are on the same structures. There most ions with two or more negative charges don't bind their last electrons, which only the basis holds in. CCSD(T) is a composite estimate of its basis limit in a vacuum, with ωB97M-V's solvation energy added: Hartree–Fock in quadruple zeta, MP2's correlation extrapolated from triple and quadruple zeta (both by PySCF), and Psi4's DLPNO-CCSD(T) less its local MP2 in triple zeta, with its normal cut-offs, but for a tight one on pairs and looser ones on triples. The bases are jun-cc-pV(n+d)Z for H, B to F and Al to Cl, cc-pwCVnZ for the d block, and aug-cc-pwCVnZ less its highest diffuse shell for the heavier p block, with core potentials from Cu on. The d block's outer cores and the heavier p block's d shells are correlated, and other cores are frozen. On 14 small reactions of ours, the local approximation was 0.014 eV (0.6% of their mean size) from canonical CCSD(T) on average, and at most 0.04 eV (3%), and bound every complex a little too weakly.", "charges_and_bond_orders": "Charges, Wiberg's bond orders (both in intrinsic atomic orbitals) and frontier levels are ωB97M-V's in SMD. Atoms are numbered by their lines in that point's own structure, and angles are in degrees.", "free_energies": "A free energy adds to each method's energy the zero-point and thermal terms of a rigid rotor and harmonic oscillator, with Grimme's free-rotor entropy for soft modes, at 1 mol/L. Each state is the lowest arrangement that was found for it, with no symmetry number or entropy of conformers, so values are for one bond. Changes of conformer and of hydrogen bonds, the moves of protons away from an intermediate's centre or within the reactants' and products' complexes, and a metal's uptake of water are all taken to be fast.", "barriers_and_rates": "The barrier is the largest rise in free energy along the path, from the separate reactants, their complex, or any intermediate that is reached before that rise's top. B3LYP-D4, with estimated thermal terms, judges which minima off the path are so reached. But where such a minimum seemed deep enough to raise the barrier, and its way in lay within about 30 kJ/mol of that top, ωB97M-V at 25 °C settles it for all methods. Every method's barrier is along the path that is lowest by ωB97M-V, which needn't be its own lowest. Rates are Eyring's, with no tunnelling or recrossing. The continuum is that of pure water at 25 °C at every temperature, which is a rough stand-in for a hot or concentrated bath, and its own entropy is counted in the energy. Bringing molecules together costs a gas's entropy here, so a barrier from the separate reactants probably grows too fast with temperature, by roughly 15 kJ/mol in 100 K, and these rates give no reliable activation energy."}, "known_errors": "These calculations missed their check against measurements, in every method. On 31 measured rates of molecules in water, ωB97M-V's barriers are 13 kJ/mol (17%) off on average, which is over a hundredfold in rate. It orders 49 of 53 clearly different pairs of molecules' rates rightly, but its differences are about as far off as the measured ones are large. Against 19 etch rates of Si, Ge and their compounds, each taken as one site's barrier, it's 27 kJ/mol (30%) off, and orders only 16 of 21 clear pairs rightly, so it doesn't predict selectivities. Its 22 activation energies are 30 kJ/mol (51%) too low on average. No molecule tested an oxidation, fluoride's attack on Si, or any bond of Si or Ge but Si–O, and nothing tested HfO₂, ZrO₂, a low-k film or any III–V compound but AlN. For Si–Si and Si–H bonds, ωB97M-V's barriers are 4 kJ/mol (5%) off on average against five etch rates of silicon, in baths with no oxidant. In our oxidations by peroxides, ωB97M-V is on average 14 kJ/mol (about 12% of the barrier) above CCSD(T) at 100 highest saddles whose O–O is over 1.7 Å, by up to 49, but on average level with it at 292 shorter ones. So a barrier with a long O–O is probably too high, and its choice between two mechanisms with unlike O–O lengths is unreliable. The products' complex is the lowest oxidised form that was found, which may lie further steps beyond the last saddle. In our own tests, three new searches in place of the one, with an earlier and less thorough way of following them up, moved 102 barriers by 4 kJ/mol (6%) on average, 13 of them by over 10, and by at most 26. Converging and vibrating the structures again in a triple-zeta basis on every atom moved 21 smaller cases' barriers by 1.2 kJ/mol (1.4%) on average, and by at most 4. The forces leave out the grid's response. Adding it, on a finer grid, moved 34 structures' free energies by 0.3 kJ/mol on average (0.4% of a typical barrier), and by at most 3.", "separate_reactants": {"about": "The zero of every level is the cluster alone at 1 mol/L, and the etchant together with its waters at 1 mol/L, each in the continuum. The etchant's waters are arranged as in a further search, for forms with fewer hydrogen bonds, whose softer vibrations lower the free energy. ", "cluster": {"centre": "Si2", "centre's_charge": 1.17, "centre's_neighbours": [{"atoms": "Si2–Si5", "group": "SiH₃, which leaves", "length_ang": 2.356, "bond_order": 0.94, "charge": 0.35}, {"atoms": "Si2–F1", "group": "F", "length_ang": 1.63, "bond_order": 0.62, "charge": -0.58, "hydrogen_bonds_accepted": 0, "angle_from_the_leaving_atom": 108}, {"atoms": "Si2–F3", "group": "F", "length_ang": 1.63, "bond_order": 0.62, "charge": -0.58, "hydrogen_bonds_accepted": 0, "angle_from_the_leaving_atom": 108}, {"atoms": "Si2–Si4", "group": "SiH₃", "length_ang": 2.356, "bond_order": 0.94, "charge": 0.35, "angle_from_the_leaving_atom": 120}], "highest_filled_eV": -9.652, "lowest_empty_eV": 0.825}, "etchant_with_its_waters": {"molecules": "HO₂⁻ + 4 H₂O", "highest_filled_eV": -9.033, "imaginary_modes_counted_as_real_per_cm": ["29i"]}}, "mechanism": "oxidation in several steps", "lowest_path_found": [{"point": "the reactants' complex", "molecules": "Si₃H₆F₂ + HO₂⁻ + 4 H₂O", "free_energy_at_25_C_kJ_per_mol": {"ωB97M-V": 36.0, "PBE0-D3(BJ)": 37.5, "r²SCAN-D4": 32.5, "LC-ωPBE-D3(BJ)": 42.3, "ωB97M-V in C-PCM": 30.4}, "energy_without_thermal_terms_by_ωB97M-V_kJ_per_mol": -41.2, "centre": "Si2", "centre's_charge": 1.15, "centre's_neighbours": [{"atoms": "Si2–Si5", "group": "SiH₃, which leaves", "length_ang": 2.346, "bond_order": 0.94, "charge": 0.36}, {"atoms": "Si2–F1", "group": "F", "length_ang": 1.632, "bond_order": 0.61, "charge": -0.59, "hydrogen_bonds_accepted": 0, "angle_from_the_leaving_atom": 111}, {"atoms": "Si2–F3", "group": "F", "length_ang": 1.653, "bond_order": 0.57, "charge": -0.61, "hydrogen_bonds_accepted": 0, "angle_from_the_leaving_atom": 105}, {"atoms": "Si2–Si4", "group": "SiH₃", "length_ang": 2.35, "bond_order": 0.94, "charge": 0.34, "angle_from_the_leaving_atom": 123}]}, {"point": "held point 1", "what": "No lower saddle was found for this part, in which Si2–O6 forms. In its place this is the structure relaxed with Si2–O6 held apart, from which DFT falls to the bonded side when it's let go.", "force_left_on_that_bond_eV_per_ang": 0.07, "free_energy_at_25_C_kJ_per_mol": {"ωB97M-V": 35.5, "PBE0-D3(BJ)": 39.4, "r²SCAN-D4": 33.7, "LC-ωPBE-D3(BJ)": 40.6, "ωB97M-V in C-PCM": 33.9}, "energy_without_thermal_terms_by_ωB97M-V_kJ_per_mol": -31.0, "note": "By ωB97M-V, with the thermal terms, it lies under a neighbouring minimum, and so is no barrier from that side.", "centre": "Si2", "centre's_charge": 1.16, "centre's_neighbours": [{"atoms": "Si2–Si5", "group": "SiH₃, which leaves", "length_ang": 2.355, "bond_order": 0.94, "charge": 0.36}, {"atoms": "Si2–F1", "group": "F", "length_ang": 1.63, "bond_order": 0.62, "charge": -0.58, "hydrogen_bonds_accepted": 0, "angle_from_the_leaving_atom": 108}, {"atoms": "Si2–F3", "group": "F", "length_ang": 1.64, "bond_order": 0.6, "charge": -0.59, "hydrogen_bonds_accepted": 0, "angle_from_the_leaving_atom": 104}, {"atoms": "Si2–Si4", "group": "SiH₃", "length_ang": 2.356, "bond_order": 0.94, "charge": 0.35, "angle_from_the_leaving_atom": 126}, {"atoms": "Si2–O6", "group": "O(O)", "length_ang": 3.368, "bond_order": 0.03, "charge": -0.55, "hydrogen_bonds_accepted": 3, "angle_from_the_leaving_atom": 81}]}, {"point": "intermediate 1", "what": "an adduct", "molecules": "Si₃H₇O₂F₂⁻ + 4 H₂O", "free_energy_at_25_C_kJ_per_mol": {"ωB97M-V": -30.0, "PBE0-D3(BJ)": -25.6, "r²SCAN-D4": -32.3, "LC-ωPBE-D3(BJ)": -21.8, "ωB97M-V in C-PCM": -39.0}, "energy_without_thermal_terms_by_ωB97M-V_kJ_per_mol": -111.8, "centre": "Si2", "centre's_charge": 1.18, "centre's_neighbours": [{"atoms": "Si2–Si5", "group": "SiH₃, which leaves", "length_ang": 2.356, "bond_order": 0.91, "charge": 0.3}, {"atoms": "Si2–F1", "group": "F", "length_ang": 1.753, "bond_order": 0.44, "charge": -0.66, "hydrogen_bonds_accepted": 0, "angle_from_the_leaving_atom": 91}, {"atoms": "Si2–F3", "group": "F", "length_ang": 1.68, "bond_order": 0.55, "charge": -0.59, "hydrogen_bonds_accepted": 1, "angle_from_the_leaving_atom": 113}, {"atoms": "Si2–Si4", "group": "SiH₃", "length_ang": 2.368, "bond_order": 0.89, "charge": 0.29, "angle_from_the_leaving_atom": 127}, {"atoms": "Si2–O6", "group": "O(O)", "length_ang": 1.801, "bond_order": 0.53, "charge": -0.55, "hydrogen_bonds_accepted": 1, "angle_from_the_leaving_atom": 95}]}, {"point": "saddle 1", "what": "Between the two ends of its descents, Si5–O6 forms, Si2–Si5 breaks, O6–O7 breaks and H21 moves from O9 to O7.", "unstable_mode_per_cm": "414i", "that_mode_mostly_changes": ["O6–O7", "Si5–O6"], "free_energy_at_25_C_kJ_per_mol": {"ωB97M-V": 4.9, "PBE0-D3(BJ)": -6.4, "r²SCAN-D4": -34.2, "LC-ωPBE-D3(BJ)": 27.7, "ωB97M-V in C-PCM": -3.8}, "energy_without_thermal_terms_by_ωB97M-V_kJ_per_mol": -73.0, "centre": "Si2", "centre's_charge": 1.35, "centre's_neighbours": [{"atoms": "Si2–Si5", "group": "SiH₃, which leaves", "length_ang": 2.483, "bond_order": 0.64, "charge": 0.25}, {"atoms": "Si2–F1", "group": "F", "length_ang": 1.664, "bond_order": 0.55, "charge": -0.61, "hydrogen_bonds_accepted": 0, "angle_from_the_leaving_atom": 91}, {"atoms": "Si2–F3", "group": "F", "length_ang": 1.681, "bond_order": 0.51, "charge": -0.63, "hydrogen_bonds_accepted": 0, "angle_from_the_leaving_atom": 168}, {"atoms": "Si2–Si4", "group": "SiH₃", "length_ang": 2.364, "bond_order": 0.87, "charge": 0.25, "angle_from_the_leaving_atom": 95}, {"atoms": "Si2–O6", "group": "O(O)", "length_ang": 1.692, "bond_order": 0.7, "charge": -0.59, "hydrogen_bonds_accepted": 0, "angle_from_the_leaving_atom": 72}], "other_changing_bonds": [{"atoms": "Si5–O6", "length_ang": 2.524, "bond_order": 0.16}, {"atoms": "O6–O7", "length_ang": 1.625, "bond_order": 0.79}]}, {"point": "the products' complex", "molecules": "Si₃H₇O₂F₂⁻ + 4 H₂O", "free_energy_at_25_C_kJ_per_mol": {"ωB97M-V": -578.8, "PBE0-D3(BJ)": -547.2, "r²SCAN-D4": -565.5, "LC-ωPBE-D3(BJ)": -562.5, "ωB97M-V in C-PCM": -591.2}, "energy_without_thermal_terms_by_ωB97M-V_kJ_per_mol": -669.0, "centre": "Si2", "centre's_charge": 1.58, "centre's_neighbours": [{"atoms": "Si2–Si5", "group": "SiH₃(O), which leaves", "length_ang": 3.044, "bond_order": 0, "charge": 1.02}, {"atoms": "Si2–F1", "group": "F", "length_ang": 1.73, "bond_order": 0.47, "charge": -0.66, "hydrogen_bonds_accepted": 0}, {"atoms": "Si2–F3", "group": "F", "length_ang": 1.757, "bond_order": 0.44, "charge": -0.65, "hydrogen_bonds_accepted": 0}, {"atoms": "Si2–Si4", "group": "SiH₃", "length_ang": 2.351, "bond_order": 0.88, "charge": 0.28}, {"atoms": "Si2–O6", "group": "O(Si)", "length_ang": 1.693, "bond_order": 0.64, "charge": -1.0, "hydrogen_bonds_accepted": 1}, {"atoms": "Si2–O10", "group": "OH", "length_ang": 1.678, "bond_order": 0.71, "charge": -0.89, "hydrogen_bonds_accepted": 1}]}], "barrier": {"at_25_C_kJ_per_mol": {"ωB97M-V": 36.0, "PBE0-D3(BJ)": 39.4, "r²SCAN-D4": 33.7, "LC-ωPBE-D3(BJ)": 49.5, "ωB97M-V in C-PCM": 35.2}, "range_over_the_methods_kJ_per_mol": 15.8, "that_range_as_percent_of_ωB97M-V's_barrier": 44, "by_ωB97M-V_it_runs": "from the separate reactants to the reactants' complex", "its_parts_by_ωB97M-V_kJ_per_mol": {"energy_in_a_vacuum": -93.2, "the_continuum": 52.0, "zero_point_energy": 15.2, "thermal_enthalpy": -5.6, "minus_T_times_entropy": 67.6}, "the_same_rise_by_the_structures'_B3LYP-D4_kJ_per_mol": 37.9}, "rates": [{"celsius": 25, "barrier_by_ωB97M-V_kJ_per_mol": 36.0, "log10_of_the_rate_per_second_with_1_mol_per_L_of_etchant": {"ωB97M-V": 6.5, "PBE0-D3(BJ)": 5.9, "r²SCAN-D4": 6.9, "LC-ωPBE-D3(BJ)": 4.1, "ωB97M-V in C-PCM": 6.6}}, {"celsius": 80, "barrier_by_ωB97M-V_kJ_per_mol": 47.7, "log10_of_the_rate_per_second_with_1_mol_per_L_of_etchant": {"ωB97M-V": 5.8, "PBE0-D3(BJ)": 5.4, "r²SCAN-D4": 6.3, "LC-ωPBE-D3(BJ)": 4.9, "ωB97M-V in C-PCM": 6.2}}], "other_minima": [{"point": "intermediate 2", "what": "an adduct", "molecules": "Si₃H₇OF₂⁻ + H₂O₂ + 3 H₂O", "free_energy_at_25_C_kJ_per_mol": {"ωB97M-V": -28.9, "PBE0-D3(BJ)": -25.1, "r²SCAN-D4": -27.4, "LC-ωPBE-D3(BJ)": -24.0, "ωB97M-V in C-PCM": -37.8}, "energy_without_thermal_terms_by_ωB97M-V_kJ_per_mol": -117.8, "centre": "Si2", "centre's_charge": 1.17, "centre's_neighbours": [{"atoms": "Si2–Si5", "group": "SiH₃, which leaves", "length_ang": 2.356, "bond_order": 0.91, "charge": 0.31}, {"atoms": "Si2–F1", "group": "F", "length_ang": 1.77, "bond_order": 0.42, "charge": -0.64, "hydrogen_bonds_accepted": 1, "angle_from_the_leaving_atom": 92}, {"atoms": "Si2–F3", "group": "F", "length_ang": 1.774, "bond_order": 0.43, "charge": -0.67, "hydrogen_bonds_accepted": 0, "angle_from_the_leaving_atom": 88}, {"atoms": "Si2–Si4", "group": "SiH₃", "length_ang": 2.356, "bond_order": 0.91, "charge": 0.3, "angle_from_the_leaving_atom": 125}, {"atoms": "Si2–O10", "group": "OH", "length_ang": 1.713, "bond_order": 0.65, "charge": -0.84, "hydrogen_bonds_accepted": 2, "angle_from_the_leaving_atom": 118}]}], "ways_into_side_wells": [{"from": "the reactants' complex", "to": "intermediate 2", "point": "held point 2", "what": "No lower saddle was found for this part, in which Si2–O9 forms and H22 moves from O9 to O6. In its place this is the structure relaxed with Si2–O9 held apart, from which DFT falls to the bonded side when it's let go.", "force_left_on_that_bond_eV_per_ang": 0.03, "free_energy_at_25_C_kJ_per_mol": {"ωB97M-V": 37.5, "PBE0-D3(BJ)": 41.4, "r²SCAN-D4": 38.1, "LC-ωPBE-D3(BJ)": 42.4, "ωB97M-V in C-PCM": 32.2}, "energy_without_thermal_terms_by_ωB97M-V_kJ_per_mol": -31.9, "centre": "Si2", "centre's_charge": 1.16, "centre's_neighbours": [{"atoms": "Si2–Si5", "group": "SiH₃, which leaves", "length_ang": 2.35, "bond_order": 0.94, "charge": 0.36}, {"atoms": "Si2–F1", "group": "F", "length_ang": 1.643, "bond_order": 0.6, "charge": -0.59, "hydrogen_bonds_accepted": 0, "angle_from_the_leaving_atom": 104}, {"atoms": "Si2–F3", "group": "F", "length_ang": 1.634, "bond_order": 0.61, "charge": -0.59, "hydrogen_bonds_accepted": 0, "angle_from_the_leaving_atom": 109}, {"atoms": "Si2–Si4", "group": "SiH₃", "length_ang": 2.352, "bond_order": 0.94, "charge": 0.36, "angle_from_the_leaving_atom": 126}, {"atoms": "Si2–O9", "group": "OH₂", "length_ang": 3.369, "bond_order": 0, "charge": -0.81, "hydrogen_bonds_accepted": 1, "angle_from_the_leaving_atom": 80}]}], "net_reaction": {"about": "That bond's reaction with the neutral reagent, between separate molecules in the continuum with no explicit water, each at 1 mol/L but for water, which is pure. The path's own products may differ from these, as by taking up water. Against eight measured equilibria, ωB97M-V's net reactions are 28 kJ/mol (109%) too favourable for the four in which HF replaces a borate's OH, and 6 (47%) off on average for the rest.", "smiles": "F[Si](F)([SiH3])[SiH3] + OO >> F[Si](F)([SiH3])O[SiH3] + O", "free_energy_at_25_C_kJ_per_mol": {"ωB97M-V": -549.8, "PBE0-D3(BJ)": -523.6, "r²SCAN-D4": -539.0, "LC-ωPBE-D3(BJ)": -538.9, "CCSD(T)": -560.7, "ωB97M-V in C-PCM": -552.3}, "energy_without_thermal_terms_by_ωB97M-V_kJ_per_mol": -565.6}, "other_saddles_or_held_points": {"about": "These are the structures' own B3LYP-D4 energies, with no thermal terms, above the reactants' complex. None is on the paths above.", "list": [{"between": ["intermediate 1", "an intermediate with the bond whole"], "is_a_saddle": true, "energy_kJ_per_mol": -2.6, "changing_bonds_ang": ["Si–O 2.81", "Si–O 2.14"]}, {"between": ["an intermediate with the bond whole", "an adduct"], "is_a_saddle": true, "energy_kJ_per_mol": -1.6, "changing_bonds_ang": ["Si–O 2.24", "Si–O 2.31"]}, {"between": ["intermediate 1", "an adduct"], "is_a_saddle": true, "energy_kJ_per_mol": 8.1, "changing_bonds_ang": ["O–H 1.58", "O–H 1.34", "O–H 1.12", "O–H 1.34", "O–H 1.02", "O–H 1.12"]}, {"between": ["intermediate 2", "an intermediate with the bond whole"], "is_a_saddle": true, "energy_kJ_per_mol": 16.9, "changing_bonds_ang": ["Si–O 2.84", "Si–O 2.54"]}, {"between": ["intermediate 2", "intermediate 1"], "is_a_saddle": true, "energy_kJ_per_mol": 17.0, "changing_bonds_ang": ["Si–O 3.53", "Si–O 3.13"]}]}, "starts_in_the_search": 7752, "doubts": ["Some of these results are doubtful; see the notes after them."], "series": ["Si–SiH₃, with F or SiH₃ on the centre, in which what changes is the number of SiH₃ groups on the centre", "Si(SiH₃)–SiH₃, with H or F on the centre, in which what changes is the number of F groups on the centre", "Si(SiH₃)–SiH₃, with OH or F on the centre, in which what changes is the number of F groups on the centre", "MF₂ with two M′H₃ groups, one of which leaves, in which what changes is the elements M and M′", "Si(SiH₃)F₂–SiH₃ with each etchant"], "structures_ang": {"the separate cluster": ["F 0.910 0.989 1.767", "Si 0.670 0.075 0.439", "F 2.112 -0.649 0.212", "Si 0.292 1.518 -1.384", "Si -0.909 -1.588 0.980", "H 1.452 2.432 -1.536", "H -0.944 2.298 -1.127", "H 0.124 0.700 -2.611", "H -2.196 -0.929 1.316", "H -0.420 -2.374 2.141", "H -1.090 -2.474 -0.197"], "the reactants' complex": ["F -2.281 1.117 1.355", "Si -2.441 0.816 -0.241", "F -4.086 0.909 -0.363", "Si -1.948 -1.432 -0.713", "Si -1.623 2.599 -1.528", "O 0.820 1.150 1.119", "O 0.127 0.805 -0.119", "O 0.605 -0.984 2.523", "O 3.342 1.039 0.483", "O 2.061 -0.868 -1.113", "O 1.601 -2.820 0.801", "H -1.424 -2.099 0.505", "H -3.174 -2.148 -1.159", "H -0.937 -1.513 -1.796", "H -2.752 3.363 -2.131", "H -0.833 3.531 -0.686", "H -0.786 2.077 -2.637", "H 0.743 0.165 -0.564", "H -0.339 -1.124 2.689", "H 0.660 -0.114 1.973", "H 3.589 1.860 0.032", "H 2.367 1.158 0.748", "H 2.706 -0.277 -0.664", "H 1.938 -1.620 -0.486", "H 0.876 -3.393 0.511", "H 1.188 -2.198 1.460"], "held point 1": ["F 0.848 -0.325 2.927", "Si 1.706 -0.831 1.637", "F 3.175 -1.129 2.302", "Si 2.094 0.980 0.181", "Si 0.902 -2.958 1.025", "O -1.274 0.091 0.366", "O -2.488 -0.695 0.583", "O 0.138 -1.111 -1.548", "O -0.075 1.126 -3.336", "O -1.340 1.916 2.263", "O -1.975 1.793 -1.496", "H 2.917 1.957 0.946", "H 2.889 0.500 -0.976", "H 0.857 1.645 -0.276", "H 1.664 -3.478 -0.136", "H 1.141 -3.848 2.194", "H -0.550 -2.945 0.729", "H -2.140 -1.531 0.938", "H 0.156 -0.426 -2.246", "H -0.415 -0.694 -0.827", "H -0.530 0.928 -4.167", "H -0.788 1.441 -2.722", "H -2.003 2.553 1.960", "H -1.313 1.212 1.542", "H -1.723 1.152 -0.752", "H -1.873 2.677 -1.114"], "intermediate 1": ["F -1.319 -2.545 -1.439", "Si -0.084 -1.497 -0.769", "F -0.661 -0.274 -1.766", "Si -1.080 -1.852 1.351", "Si 1.617 -2.787 -1.764", "O 1.033 -0.351 0.056", "O 2.031 0.228 -0.842", "O 1.113 2.766 -1.129", "O -1.933 2.117 1.674", "O -1.576 2.262 -1.053", "O 0.692 1.477 2.033", "H -2.425 -1.205 1.380", "H -1.306 -3.310 1.566", "H -0.333 -1.350 2.536", "H 2.953 -2.639 -1.123", "H 1.782 -2.450 -3.209", "H 1.277 -4.239 -1.714", "H 1.687 1.156 -0.964", "H 1.358 3.259 -0.332", "H 0.126 2.677 -1.081", "H -2.469 1.346 1.916", "H -0.999 1.858 1.886", "H -1.776 2.206 -0.087", "H -1.418 1.339 -1.324", "H 0.878 1.020 2.867", "H 0.830 0.791 1.331"], "saddle 1": ["F 3.118 -0.823 -1.717", "Si 1.629 -0.853 -0.973", "F 2.019 -2.265 -0.149", "Si -0.042 -1.828 -2.331", "Si 1.170 1.468 -1.726", "O 1.342 0.106 0.391", "O 1.310 -0.561 1.872", "O -1.612 2.322 1.238", "O 0.378 1.703 3.000", "O -1.007 -1.949 1.532", "O -2.492 -0.067 0.240", "H -1.238 -0.939 -2.390", "H -0.512 -3.179 -1.910", "H 0.461 -1.948 -3.730", "H 1.247 1.503 -3.226", "H 2.143 2.501 -1.262", "H -0.191 1.986 -1.400", "H 0.491 -1.118 1.773", "H -1.165 2.766 0.500", "H -0.889 2.120 1.887", "H 0.735 0.843 2.647", "H 0.030 1.493 3.879", "H -0.914 -2.723 0.956", "H -1.565 -1.307 1.021", "H -2.170 0.807 0.582", "H -2.275 -0.058 -0.705"], "the products' complex": ["F -1.538 -0.841 0.621", "Si 0.097 -0.602 1.136", "F 1.745 -0.356 1.695", "Si -0.318 -1.574 3.235", "Si 0.905 2.326 1.345", "O -0.079 1.068 0.915", "O -0.449 0.455 -3.124", "O 2.074 0.186 -1.926", "O -0.911 -2.130 -2.326", "O 0.706 -1.439 -0.185", "O -1.832 1.796 -1.108", "H -1.697 -2.107 3.437", "H 0.619 -2.705 3.502", "H -0.084 -0.580 4.324", "H 2.184 2.323 0.598", "H 0.163 3.564 1.001", "H 1.179 2.325 2.802", "H -0.959 0.964 -2.451", "H 0.472 0.442 -2.778", "H 2.694 -0.338 -2.456", "H -1.855 -2.258 -2.147", "H -0.840 -1.210 -2.688", "H 0.035 -1.750 -0.837", "H 1.700 -0.447 -1.265", "H -1.303 1.487 -0.336", "H -2.708 1.399 -0.984"], "intermediate 2": ["F -0.357 0.243 -1.217", "Si -0.459 -1.417 -0.609", "F -0.568 -3.059 0.054", "Si 1.553 -2.033 -1.670", "Si -2.605 -1.722 -1.531", "O 1.143 2.775 2.616", "O 0.361 3.253 1.500", "O -1.662 1.523 1.657", "O 1.568 2.148 -0.834", "O -0.344 -0.779 0.977", "O 2.099 0.533 1.435", "H 1.300 -3.074 -2.710", "H 2.272 -0.917 -2.347", "H 2.503 -2.641 -0.693", "H -2.594 -2.829 -2.532", "H -3.175 -0.527 -2.216", "H -3.576 -2.126 -0.472", "H -0.453 2.669 1.540", "H -1.229 0.676 1.386", "H -2.366 1.667 1.006", "H 1.162 2.663 -0.104", "H 0.881 1.487 -1.059", "H -0.441 -1.462 1.660", "H 1.264 0.022 1.339", "H 2.176 0.991 0.571", "H 1.548 1.936 2.253"], "held point 2": ["F 2.350 3.438 -0.363", "Si 1.839 1.892 -0.141", "F 3.259 1.095 -0.009", "Si 0.835 1.324 -2.191", "Si 0.790 1.936 1.961", "O -1.300 -0.639 0.308", "O -1.223 0.786 0.008", "O 0.516 -3.216 -1.728", "O 1.199 -1.389 0.281", "O -2.267 -0.841 2.756", "O -1.981 -1.914 -1.864", "H -0.286 2.258 -2.458", "H 1.877 1.545 -3.234", "H 0.384 -0.080 -2.263", "H -0.376 2.851 1.914", "H 1.787 2.520 2.905", "H 0.403 0.601 2.465", "H -1.992 1.153 0.476", "H -0.387 -2.848 -1.857", "H 0.873 -2.662 -0.999", "H 1.450 -1.631 1.184", "H 0.236 -1.082 0.345", "H -1.881 -0.764 1.830", "H -1.580 -0.482 3.335", "H -1.770 -1.394 -1.019", "H -2.753 -2.455 -1.644"]}, "notes_on_the_results": {"doubts": ["By ωB97M-V, the way into intermediate 2 is within 4 kJ/mol of the highest top still to be crossed, so it's uncertain whether that minimum is reached. With it the barrier is 64 kJ/mol.", "The highest point of the climb is the reactants' complex, and no saddle, so the barrier is only a rough one."]}, "run_times": ["search by a learned potential (OrbMol-v2) plus a model of solvation (26 atoms): 704 s on 32 vCPUs (AMD EPYC).", "convergence of saddles, with the descents to their ends, by B3LYP-D4 in C-PCM water, in PySCF, 11 runs (26 atoms): 348 to 2,999 s each on 8 vCPUs (AMD EPYC, Intel Xeon).", "relaxation of the lowest candidates by B3LYP-D4 in C-PCM water, in PySCF, 4 runs (26 atoms): 287 to 581 s each on 8 vCPUs (AMD EPYC, Intel Xeon).", "vibrations by B3LYP-D4 in C-PCM water, in PySCF, 7 runs (26 atoms): 578 to 1,309 s each on 16 vCPUs (AMD EPYC, Intel Xeon).", "def2-TZVPD single points in PySCF, in four functionals in SMD water, and in ωB97M-V also in C-PCM and a vacuum, 17 runs (3 to 26 atoms): 18 to 1,370 s each on 4 vCPUs (AMD EPYC, Intel Xeon).", "search by a learned potential (OrbMol-v2) plus a model of solvation, 4 runs (11 to 15 atoms): 17 to 593 s each on 16 vCPUs (AMD EPYC, Intel Xeon).", "relaxation of the lowest candidates by B3LYP-D4 in C-PCM water, in PySCF, 6 runs (3 to 15 atoms): 17 to 227 s each on 4 vCPUs (AMD EPYC, Intel Xeon).", "vibrations by B3LYP-D4 in C-PCM water, in PySCF, 6 runs (3 to 15 atoms): 7 to 315 s each on 4 vCPUs (AMD EPYC, Intel Xeon).", "search by a learned potential (OrbMol-v2) plus a model of solvation, 2 runs (3 to 4 atoms): 10 to 60 s each on 4 vCPUs (AMD EPYC)."]}